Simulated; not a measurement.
{"property": "energy of a planar fault", "host": "GaAs", "host_structure": "zinc-blende", "fault": "antiphase boundary on (1 1 0)", "condition": "+3% of normal strain", "series": ["The antiphase boundary on (1 1 0) in zinc-blende GaAs, by normal strain"], "definition": "The energy is the excess over the perfect crystal, for each unit of the fault's area. The two elements change places across the boundary, so that as built like atoms bond, as many of each. As it relaxed, its two sides moved 0.3 Å sideways from the ideal structure's. The strain lies along the normal, with the plane's lattice held, and the crystal free to shear. Every functional's energy is at r²SCAN's constant normal stress, and counts the work done against that, which is most of the strain's effect, so their agreement on it says little.", "method": "r²SCAN, with plane waves and PAW, in a periodic cell of 60 atoms with no vacuum, and two boundaries in its 62 Å. Its structure was searched for in the unstrained neutral crystal. The learned potential PET-MAD relaxed 4 shaken starts, and 4 in cells doubled in the plane. r²SCAN relaxed the ideal structure, the potential's lowest and a shake of the best, with the atoms and the cell's third vector free. No atom was added or removed. The best was then shaken and relaxed again with the normal strain, so a quite different form that this favours would be missed. The plane waves faded out smoothly about a cutoff of 390 eV, with Gaussian smearing of 0.01 eV, and energies are taken to zero width. It was relaxed on 7×5×1 k-points, and its energy is on 12×8×1. The DFT code's search for lower electronic states ran on each final structure, and included magnetic ones. HSE06, PBEsol and LDA repeated it as single points on r²SCAN's structures, at 300, 300 and 300 eV. The structures were scaled by 0.999 for PBEsol and 0.989 for LDA, which brings the pure host to that functional's own volume. HSE06 took the coarser mesh, and its energies add r²SCAN's change from that to the finer one. TASK gave band edges alone. There is no spin–orbit coupling, and no vibration or temperature. Neighbours are listed out to 2.99 Å, or to 1.22 times the nearest one's distance if that is more.", "known_errors": "Boundaries of this sort haven't been checked against measurements. Cells half as long again moved 14 faults' energies by 1.2 mJ/m² (0.5%) on average, and at most by 9 (2.5%). A search with about three times the starts changed none of 19 boundaries drawn at random. The effect of strain or of carriers hasn't been checked against measurements.", "fault_energy_mJ_per_m2": {"r2SCAN": 470, "HSE06": 480, "PBEsol": 403, "LDA": 415}, "agreement": "The methods agree on the sign. They span 77, or 17% of their mean size.", "band_edges": {"about": "These are one-electron levels of the repeated cell, with no exciton. Each shift is from the perfect crystal's edge, aligned by the atoms' potentials midway between faults, and a narrowing over the gap means that the bands overlap. r²SCAN looked for the edges at the crystal's valleys and along lines of the plane's zone, and the other functionals took its best k-points, which are in the cell's first two reciprocal vectors. A share is a level's within 4 Å of a fault's middle, where 27% of the atoms lie. A level that the fault binds weakly or repels depends on the faults' spacing. A shift away from the gap comes from the repetition, and a lone fault has none. Against 12 measured falls of an exciton's energy at stacking faults, HSE06's narrowing had a median error of 23% (0.03 eV). It was within 15% for six of seven faults in 4H-SiC and 78% too large for the (4,1) fault, and 31 to 52% too small in GaN, ZnO and GaAs. Other boundaries' levels weren't checked. Cells half as long again moved five narrowings by 0.02 eV (14%) on average, and more than doubled 3C-SiC's, which is polar.", "HSE06": {"perfect_gap_eV": 1.016, "narrowing_eV": 0.242, "last_filled_level": {"shift_eV": 0.184, "share_near_a_fault": 0.54, "k_in_the_plane": [0.0, 0.0]}, "first_empty_level": {"shift_eV": -0.058, "share_near_a_fault": 0.3, "k_in_the_plane": [0.0, 0.0]}}, "r2SCAN": {"perfect_gap_eV": 0.636, "narrowing_eV": 0.225, "last_filled_level": {"shift_eV": 0.163, "share_near_a_fault": 0.53, "k_in_the_plane": [0.0, 0.0]}, "first_empty_level": {"shift_eV": -0.062, "share_near_a_fault": 0.29, "k_in_the_plane": [0.0, 0.0]}}, "TASK": {"perfect_gap_eV": 1.312, "narrowing_eV": 0.331, "last_filled_level": {"shift_eV": 0.234, "share_near_a_fault": 0.57, "k_in_the_plane": [0.0, 0.0]}, "first_empty_level": {"shift_eV": -0.097, "share_near_a_fault": 0.33, "k_in_the_plane": [0.0, 0.0]}}, "agreement_on_the_narrowing": "The methods agree on the sign. They span 0.106, or 40% of their mean size."}, "at_the_fault_r2SCAN": {"energy_for_each_cell_of_the_plane_meV": 666.5, "area_of_that_cell_ang2": 22.72, "on_the_coarser_mesh_mJ_per_m2": 470, "expansion_along_the_normal_ang": 0.046, "nearest_inequivalent_atoms": [{"element": "Ga", "height_ang": -5.19, "neighbours_ang": "2 As at 2.466, 1 As at 2.483, 1 As at 2.488", "bader_charge_e": 0.76}, {"element": "As", "height_ang": -5.17, "neighbours_ang": "2 Ga at 2.466, 2 Ga at 2.500", "bader_charge_e": -0.76}, {"element": "As", "height_ang": -3.13, "neighbours_ang": "2 Ga at 2.462, 1 Ga at 2.483, 1 Ga at 2.495", "bader_charge_e": -0.76}, {"element": "Ga", "height_ang": -3.11, "neighbours_ang": "2 As at 2.462, 1 As at 2.501, 1 As at 2.530", "bader_charge_e": 0.75}, {"element": "As", "height_ang": -1.08, "neighbours_ang": "1 As at 2.482, 2 Ga at 2.489, 1 Ga at 2.530", "bader_charge_e": -0.52}, {"element": "Ga", "height_ang": -0.98, "neighbours_ang": "1 Ga at 2.456, 2 As at 2.489, 1 As at 2.495", "bader_charge_e": 0.54}]}, "perfect_crystal_r2SCAN": {"space_group": "F-43m (216)", "unstrained_cell_to_which_the_indices_refer": {"a_ang": 5.668, "b_ang": 5.668, "c_ang": 5.668, "alpha": 90.0, "beta": 90.0, "gamma": 90.0}, "bulk_modulus_at_fixed_shape_and_sites_GPa": 72, "unstrained_gap_eV": 0.96, "stress_xx_yy_zz_GPa_tension_positive": [0.6, 1.4, 3.9], "atoms": [{"element": "Ga", "neighbours_ang": "2 As at 2.466, 2 As at 2.492", "bader_charge_e": 0.76}, {"element": "As", "neighbours_ang": "2 Ga at 2.466, 2 Ga at 2.492", "bader_charge_e": -0.76}]}, "structure_r2SCAN": {"space_group": "Pmma (51)", "cell_ang": [[4.008, 0.0, 0.0], [0.0, 5.668, 0.0], [0.0, 0.0, 62.014]], "atoms_ang": ["Ga 2.004 3.002 0.988", "As 0.000 4.438 0.990", "Ga 0.000 0.167 3.056", "As 2.004 1.604 3.051", "Ga 2.004 3.001 5.113", "As 0.000 4.438 5.122", "Ga 0.000 0.167 7.189", "As 2.004 1.603 7.174", "Ga 2.004 2.998 9.234", "As 0.000 4.435 9.259", "Ga 0.000 0.187 11.318", "As 2.004 1.618 11.298", "Ga 2.004 2.877 13.452", "As 0.000 4.349 13.352", "As 0.000 -0.085 15.506", "Ga 2.004 1.388 15.406", "As 2.004 2.647 17.560", "Ga 0.000 4.078 17.540", "As 0.000 -0.170 19.599", "Ga 2.004 1.267 19.624", "As 2.004 2.661 21.684", "Ga 0.000 4.098 21.669", "As 0.000 -0.173 23.736", "Ga 2.004 1.264 23.745", "As 2.004 2.661 25.807", "Ga 0.000 4.098 25.802", "As 0.000 -0.173 27.868", "Ga 2.004 1.263 27.869", "As 2.004 2.661 29.932", "Ga 0.000 4.097 29.932", "As 0.000 -0.173 31.997", "Ga 2.004 1.263 31.995", "As 2.004 2.661 34.058", "Ga 0.000 4.098 34.063", "As 0.000 -0.173 36.128", "Ga 2.004 1.264 36.120", "As 2.004 2.661 38.181", "Ga 0.000 4.098 38.196", "As 0.000 -0.170 40.266", "Ga 2.004 1.267 40.241", "As 2.004 2.647 42.305", "Ga 0.000 4.078 42.325", "As 0.000 -0.085 44.359", "Ga 2.004 1.388 44.459", "Ga 2.004 2.877 46.413", "As 0.000 4.349 46.513", "Ga 0.000 0.187 48.546", "As 2.004 1.618 48.567", "Ga 2.004 2.998 50.631", "As 0.000 4.435 50.606", "Ga 0.000 0.167 52.676", "As 2.004 1.603 52.690", "Ga 2.004 3.001 54.752", "As 0.000 4.438 54.743", "Ga 0.000 0.167 56.809", "As 2.004 1.604 56.814", "Ga 2.004 3.002 58.876", "As 0.000 4.438 58.874", "Ga 0.000 0.168 60.939", "As 2.004 1.604 60.939"]}, "run_times": ["r²SCAN relaxation of the perfect crystal, in the DFT code (2 atoms): 9 s on 8 vCPUs (AMD EPYC).", "a search of a boundary's structures on the learned potential PET-MAD (60 atoms): 38 s on 16 vCPUs (AMD EPYC).", "r²SCAN relaxation of a fault, with single points of it and of the perfect crystal, in the DFT code (60 atoms): 899 s on 16 vCPUs (AMD EPYC).", "r²SCAN relaxation of a fault under its strain or carriers, with single points of it and of the perfect crystal, in the DFT code (60 atoms): 1,738 s on 16 vCPUs (Intel Xeon).", "HSE06 single points on r²SCAN's structures, in the DFT code (60 atoms): 1,629 s on 16 vCPUs (Intel Xeon).", "PBEsol search for the perfect crystal's volume, in the DFT code (2 atoms): 3 s on 8 vCPUs (AMD EPYC).", "PBEsol single points on r²SCAN's structures, in the DFT code (60 atoms): 167 s on 16 vCPUs (AMD EPYC).", "LDA search for the perfect crystal's volume, in the DFT code (2 atoms): 4 s on 8 vCPUs (AMD EPYC).", "LDA single points on r²SCAN's structures, in the DFT code (60 atoms): 199 s on 16 vCPUs (AMD EPYC).", "TASK single points on r²SCAN's structures, in the DFT code (60 atoms): 737 s on 16 vCPUs (AMD EPYC)."]}